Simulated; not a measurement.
{"formula": "NbS2", "space_group": "R3m", "property": "Bader charges", "method": {"name": "r²SCAN+rVV10, with Bader's analysis of the density", "program": "our DFT code", "known_error": "In our tests on over 100 crystals, our DFT code's and VASP's mean charges of an element differed by 0.01 e in the median, and by about 0.3 e at most, in perchlorates, where our DFT code's match a calculation with all the electrons."}, "notes": ["A Bader charge is not an oxidation state: in a salt it's usually smaller, and in an alloy it also counts how the atoms share the space.", "Our own script averages the atoms' charges, and gives any maximum of the density on a bond between two like atoms of a non-metal or metalloid to those atoms.", "The remaining notes are on the crystal's structure and ground state.", "r²SCAN+rVV10 can choose the wrong magnetic order, or give one to a crystal that really has none."], "caution": "The crystal's structure or ground state is in some doubt; see the notes after the results.", "structure": {"cell": {"a": 3.34, "c": 18.384}, "sites": [["Nb", "3a", 0, 0, 0], ["S", "3a", 0, 0, 0.2487], ["S", "3a", 0, 0, 0.4183]], "relaxed_in": "r²SCAN+rVV10", "starting_structure": "a calculated one from the Materials Project"}, "values": {"mean_charges_e": {"Nb": 1.74, "S": -0.87}, "mean_basin_volumes_Å3": {"Nb": 12.6, "S": 23.3}}, "ground_state": {"method": "r²SCAN+rVV10", "program": "our DFT code", "energy_above_hull_meV_per_atom": 0, "magnetic_order": "antiferromagnetic"}, "notes_on_the_results": {"notes": ["The remaining notes are on the crystal's structure and ground state.", "In its magnetic order, a distortion shifts atoms by up to 0.01 Å, which is averaged out in the structure that is given.", "Calculated moments can open a gap as narrow as this crystal's in one that is really a metal, as r²SCAN's do in TaSe₂, though a real gap may also be wider."]}, "run_times": {"this_property": ["Our DFT code, r²SCAN+rVV10 single point with Bader charges (12 atoms, 1,200 k-points, spin-polarised): 2.0 min on 16 vCPUs (Intel Xeon)."]}}